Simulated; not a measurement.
{"formula": "AgMg2GaTe4", "space_group": "I-42m", "property": "point defect", "of": {"defect": "Ga on Mg's site"}, "method": {"name": "DD-RSH-CAM supercell at one k-point, with the atoms held where r²SCAN+rVV10 left them after a search in PBEsol, and corrected for its size", "program": "VASP 6.6.1, with our DFT code for the band gap and the permittivities, and pydefect 0.10.1 for the correction", "known_error": "This sort of defect wasn't checked systematically, but donors' levels deeper than 0.1 eV were 0.4 eV from measured ones on average, and anion vacancies' 0.2 eV."}, "notes": ["Charges from +1 to −1 were calculated, in a supercell of 48 atoms whose images lie 11.9 Å apart. There, at one mean-value k-point, away from Γ, VASP relaxed eleven defect structures with PBEsol, and then, with r²SCAN+rVV10, the best at each charge that the defect held. A relaxation stops, often at its first step in the second functional, once it is predicted to gain under 4 meV more in the first or 8 meV in the second, and that gain is counted. One that runs out of steps may have up to 50 meV left. The size correction (after Kumagai and Oba) uses a static permittivity of 8.9.", "VASP then ran DD-RSH-CAM on four of the defect's structures and on the perfect cell, with the atoms held. Those are the states that were stable in r²SCAN or might become so, and the hybrid hasn't tested any other charge. The valence-band top is the perfect cell's highest level, moved by r²SCAN's step from its k-point to the true top, and the gap of 2.7 eV is DD-RSH-CAM's by our DFT code. These values leave out spin–orbit coupling, which narrows the ground state's gap by 0.20 eV. DD-RSH-CAM's share of exact exchange falls from 100% at short range to 15% at long range, which is the inverse of the crystal's electronic permittivity, and is half way between at 0.4 Å.", "The remaining notes are on the crystal's structure and ground state.", "r²SCAN+rVV10 puts Cu's and Ag's filled d levels too high, so such a compound's gap is typically 0.6 to 1.1 eV too narrow, and can close.", "With spin–orbit coupling a gap in r²SCAN+rVV10 is usually too narrow, so it needn't be nearer the real one than the gap without."], "caution": "Some of these results are doubtful; see the notes after them.", "structure": {"cell": {"a": 6.403, "c": 12.398}, "sites": [["Ag", "2a", 0, 0, 0], ["Mg", "4d", 0, 0.5, 0.25], ["Ga", "2b", 0, 0, 0.5], ["Te", "8i", 0.2383, 0.2383, 0.3792]], "relaxed_in": "r²SCAN+rVV10", "starting_structure": "a calculated one from the Alexandria database"}, "values": {"host_band_gap_eV": 2.67, "stable_charges": [1, -1], "further_charges_may_be_stable": true, "transition_levels": [{"charges": "+1/-1", "above_valence_band_eV": 2.07, "below_conduction_band_eV": 0.59}]}, "ground_state": {"method": "r²SCAN+rVV10", "program": "our DFT code", "energy_above_hull_meV_per_atom": 15, "magnetic_order": "none"}, "notes_on_the_results": {"notes": ["As the Fermi level rises through the gap, the defect's charge goes from +1 to −1. (+1/−1) lies 2.07 eV above the valence-band top and 0.59 eV below the conduction-band bottom. It takes more than one electron at once, but there the charge 0 lies 0.04 eV higher, so near that a negative U isn't shown.", "Counting from the valence-band top, the study from r²SCAN+rVV10's energies, in HSE06's gap of 2.2 eV, has (+1/0) at 1.63 eV; (0/−1) at 1.76 eV. That puts (+1/0) 0.55 eV and (0/−1) 0.42 eV below HSE06's conduction-band bottom. That study's energy at a charge of 0 isn't plain r²SCAN's, whose self-interaction tends to spread a carrier. The trapped electron's energy is taken from its orbital, as calculated in the same structure without that carrier. Not all of that study's levels are settled.", "At a charge of +1, it has 4 Te at 2.66 Å, where Mg had 4 Te at 2.78 Å. At a charge of −1, it has 1 Ag at 2.83 Å, 4 Te at 2.89 to 3.45 Å, 1 Mg at 3.02 Å and 1 Ga at 3.19 Å, where Mg had 4 Te at 2.78 Å (of which 1 Te is now 4.59 Å away), and lies 2.2 Å off the site.", "With self-interaction taken out, the study in r²SCAN traps an electron 0.55 eV from the conduction-band bottom, at a charge of 0. Methods can differ by half an eV or more on such a carrier, even on one structure.", "At a charge of −1 it has moved so far that it is really an interstitial beside a vacancy. Only the nearest neighbours are listed, so longer bonds may be left out."]}, "run_times": {"this_property": ["Our DFT code, r²SCAN DFPT permittivity and Born charges with their ground state (8 atoms, 75 k-points, 7×7×7 k-mesh for the density and further k-points of its own for the field's response): 56 s on 16 vCPUs (AMD EPYC).", "Our DFT code, RPA@r²SCAN dielectric matrix at one q-point with its ground state (8 atoms, 4 k-points, 1,060 empty bands, 150 eV screening cutoff): 31 s on 16 vCPUs (AMD EPYC).", "Our DFT code, DD-RSH-CAM single point (8 atoms, 75 k-points): 56 s on 16 vCPUs (AMD EPYC).", "Our DFT code, DD-RSH-CAM's screened stand-in single point with band energies (8 atoms, 75 k-points, bands at 2 k-points): 92 s on 16 vCPUs (AMD EPYC).", "Our DFT code, r²SCAN single point, 2 runs (8 atoms): 10 s (36 k-points) and 12 s (147 k-points) on 4 vCPUs (AMD EPYC).", "Our DFT code, r²SCAN single point with band energies, 3 runs (8 atoms): from 8 s (36 k-points, bands at 3 k-points) to 14 s (36 k-points, bands at 39 k-points) on 4 vCPUs (AMD EPYC), summing to 35 s.", "Our DFT code, HSE06 single point with band energies (8 atoms, 75 k-points, bands at 2 k-points): 93 s on 16 vCPUs (AMD EPYC).", "Our DFT code, r²SCAN DFPT Γ-point phonons, permittivity and Born charges with their ground state (8 atoms, 75 k-points, 7×7×7 k-mesh for the density and further k-points of its own for the field's response): 78 s on 16 vCPUs (AMD EPYC).", "pydefect, finite-size charge corrections, 20 runs: 2 to 3 s each on 4 vCPUs, summing to 46 s.", "Its runs, timed or not, include those on the perfect crystal, and the semilocal search for the defect's structures."]}}